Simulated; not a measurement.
{"formula": "Ba2CrSnO6", "space_group": "I4/mmm", "property": "magnetic ordering temperature, exchange couplings and magnons", "method": {"name": "r²SCAN+U (U = 1 eV on Cr) fit to collinear orders' energies, with a classical Monte Carlo", "program": "Our DFT code and UppASD 6.0.2", "known_error": "On oxides and fluorides with a U it was mostly too low, and came within a quarter of the measured ordering temperature for 7 of 9 in our first test but only 1 of 11 in a second, where it gave 0.1 to 2 times the measured one, and it was far too high for a ferromagnetic iodide."}, "notes": ["These values belong to the calculated collinear order, which may well not be the real one, and another order would have others.", "The couplings are from the energies of collinear orders, with the relaxed crystal held. 14 runs were made, in cells of up to 80 atoms. The k-meshes have 18 to 45 points.", "The model leaves out anisotropy, which can hold a collinear order against a small gain.", "The Curie–Weiss temperature is much rougher than an ordering temperature, and can have the wrong sign where couplings compete.", "A coupling's neighbours are the number of such pairs that an atom of its first site has, on average.", "With the same couplings, quantum spins S would have mean-field and Curie–Weiss temperatures (S + 1)/S times as large as these classical ones.", "With a U the couplings and magnons may still be too strong. Classical spins order too low, which can hide that in the temperature.", "The values leave out spin–orbit coupling.", "The remaining notes are on the crystal's structure and ground state.", "r²SCAN+U can choose the wrong magnetic order, or give one to a crystal that really has none.", "With a U, an order of the d orbitals can distort a crystal far more than it really does."], "caution": "Some of these results are doubtful; see the notes after them.", "structure": {"cell": {"a": 5.667, "c": 8.144}, "sites": [["Ba", "4d", 0, 0.5, 0.25], ["Cr", "2a", 0, 0, 0], ["Sn", "2b", 0, 0, 0.5], ["O", "4e", 0, 0, 0.2486], ["O", "8h", 0.2392, 0.2392, 0]], "relaxed_in": "r²SCAN+U (U = 1 eV on Cr)", "starting_structure": "a calculated one from the Alexandria database"}, "values": {"neel_temperature_K": null, "mean_field_temperature_K": null, "curie_weiss_temperature_K": -16, "model_keeps_the_order": false, "magnon_bandwidth_meV": null, "mean_spins_with_what_they_induce_μB": {"Cr": 2.0}, "chief_couplings": [{"pair": "Cr–Cr", "distance_Å": 5.67, "neighbours": 4, "spins": "25% opposed", "J_meV": 0.02}, {"pair": "Cr–Cr", "distance_Å": 5.71, "neighbours": 8, "spins": "75% opposed", "J_meV": -0.49}, {"pair": "Cr–Cr", "distance_Å": 8.01, "neighbours": 4, "spins": "half opposed", "J_meV": -0.02}, {"pair": "Cr–Cr", "distance_Å": 8.14, "neighbours": 2, "spins": "half opposed", "J_meV": -0.03}]}, "ground_state": {"method": "r²SCAN+U", "program": "our DFT code", "energy_above_hull_meV_per_atom": 78, "magnetic_order": "antiferromagnetic"}, "repeats": [{"of": "a fit to the energies of spin orders", "report": ["Where the record gives no value, any figure that this repeat has for it isn't a value either.", "Exchange couplings from the energies of collinear orders, by VASP with r²SCAN+U, with the relaxed crystal held. 14 runs were made, in cells of up to 80 atoms. The k-meshes have 8 to 16 points.", "They are fitted to E = −Σ J e·e over pairs of unit vectors, so a positive J favours parallel spins. There are 6 couplings, out to 8.1 Å, which take in those of longer bonds. Of those, 2 are too small to tell from none, and taken as none. The fit misses the energies by 0.04 meV per spin, over a range of 4.2. So large a misfit could hide weak couplings that matter, so the results are rough. The spins are Cr 2.0 μB, by the orders' net moments. One of the orders lies 0.91 meV per spin below the ground state's own.", "The chief couplings in meV, each with the first atom's number of such neighbours and how their spins lie: Cr–Cr −0.04 (2 at 5.67 Å, half opposed), −0.53 (4 at 5.71 Å, half opposed), −0.52 (4 at 5.71 Å, opposed), −0.04 (4 at 8.01 Å, half opposed).", "All of one atom's couplings add up to: Cr +2.10 meV. In such a sum each counts as positive where it favours this order. In the model, parallel spins lie 3.3 meV per spin above this order, with the structure held. A ground state's lead needn't agree, since there parallel spins relax a structure of their own.", "Cooled in UppASD, the model ends in another collinear order, 0.94 meV per spin below this order. That gain is 47.2% of the cooled state's energy. In that state the Cr–Cr pairs at 5.71 Å that are parallel in this order have a mean cosine of −1.00, and the Cr–Cr pairs at 8.01 Å that are opposed in this order have a mean cosine of +1.00.", "In a classical Monte Carlo (UppASD) the cooled state orders at 12 K, against 15 K in mean field. Since that state isn't the ground state's order, neither figure counts as a value. The Curie–Weiss temperature is −17 K for these classical spins, and would be (S + 1)/S times that for quantum spins S with the same magnons."], "run_times": {"this_calculation": ["UppASD, classical Heisenberg Monte Carlo temperature scan with the model's ground state (4 spins and 28 couplings per cell, supercells of some thousands of spins): 21 s on 16 vCPUs (Intel Xeon)."]}}], "notes_on_the_results": {"notes": ["They are fitted to E = −Σ J e·e over pairs of unit vectors, so a positive J favours parallel spins. There are 6 couplings, out to 8.1 Å, which take in those of longer bonds. The fit misses the energies by 0.01 meV per spin, where those energies span 4.0 meV per spin. One of the orders lies 0.93 meV per spin below the calculated order.", "All of one atom's couplings add up to: Cr +2.00 meV. In such a sum each counts as positive where it favours this order. In the model, parallel spins lie 3.0 meV per spin above this order, with the structure held.", "Cooled in UppASD, the model ends in another collinear order, 0.93 meV per spin below this order. That gain is 48.1% of the cooled state's energy. In that state the Cr–Cr pairs at 5.71 Å that are parallel in this order have a mean cosine of −1.00, and the Cr–Cr pairs at 8.01 Å that are opposed in this order have a mean cosine of +1.00.", "In a classical Monte Carlo (UppASD) the cooled state orders at 11 K, against 15 K in mean field. Since that state isn't the collinear order that was calculated, neither of its temperatures is given as a value.", "The remaining notes are on the crystal's structure and ground state.", "The crystal's structure is within 0.1 Å of space group Fm-3m.", "The crystal's relaxation began in space group Fm-3m with 10 atoms in the primitive cell, and didn't keep that symmetry.", "In our tests on oxides of tetravalent or pentavalent Cr, so narrow a gap in r²SCAN with a U was typically a quarter of HSE06's. So it may be several times too narrow, though the only one that we could set against measurement was too wide."]}, "run_times": {"this_property": ["Our DFT code, r²SCAN+U single point, 14 runs (spin-polarised): from 35 s (40 atoms, 45 k-points) to 1.9 min (80 atoms, 24 k-points) on 16 vCPUs (AMD EPYC), summing to 17 min.", "UppASD, classical Heisenberg Monte Carlo temperature scan with the model's ground state (4 spins and 36 couplings per cell, supercells of some thousands of spins): 20 s on 16 vCPUs (Intel Xeon).", "Together these used 4.7 vCPU-hours."]}}